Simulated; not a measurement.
{"formula": "La2Cu4Al5", "space_group": "Fmmm", "property": "relaxed structure and formation energy", "method": {"name": "r²SCAN", "program": "dft", "known_error": "On alloys and other crystals with few anions or none in our tests, it missed measured formation enthalpies by 0.05 eV per atom and volumes by 1.5% on average. Its competing phases and elements may have used any of our builds. Put on one zero, their energies agreed within 0.13 meV per atom in nine of ten, but about one magnetic run in fifty ended in another state."}, "notes": ["A learned potential took the relaxation's first steps, and DFT finished it. No distortion of lower symmetry was looked for, except any that an order of spins or orbitals brings, so the crystal may be unstable against one.", "The hull is built from a list of measured and predicted phases of these elements, in the same method. Most of those were relaxed by a learned potential and then loosely by DFT, which in a few left the potential's cell as it was.", "In our tests the cohesive energies of 22 transition metals missed by 0.4 eV per atom on average, and a compound carries its elements' errors in proportion.", "The states at the Fermi level are averaged over about 0.1 eV.", "A label such as Al1 counts that element's sites, in the structure's order.", "The formation energy is relative to double hcp La, fcc Cu and fcc Al.", "Our list of phases has no other structure of this formula, so none was compared."], "values": {"formation_energy_eV_per_atom": -0.386, "energy_above_hull_meV_per_atom": 79, "cohesive_energy_eV_per_atom": 4.15, "band_gap_eV": 0.0, "states_at_fermi_level_per_eV_per_atom": 0.34, "unenhanced_sommerfeld_coefficient_mJ_per_K2_per_mol_of_atoms": 0.81, "density_g_per_cm3": 5.42, "volume_Å3_per_atom": 18.58, "magnetic_order": "none", "dimensions_of_bonding": 3, "is_polar": false, "nearest_neighbours_Å": {"Cu–Al": 2.47, "La–Cu": 3.12}, "neighbours": {"La": "6 Cu (4 at 3.12 and 2 at 3.26 Å) and 10 Al (4 at 3.34, 2 at 3.39 and 4 at 3.46 Å)", "Cu": "5 Al (2 at 2.47, 2 at 2.57 and 1 at 2.58 Å), 3 La (2 at 3.12 and 1 at 3.26 Å) and 3 Cu (2 at 3.15 and 1 at 3.19 Å)", "Al1": "4 Cu at 2.58 Å, 4 Al at 2.77 Å and 4 La at 3.39 Å [distorted icosahedron]", "Al2": "4 Cu at 2.57 Å, 4 Al (2 at 2.68 and 2 at 2.77 Å) and 4 La at 3.46 Å", "Al3": "4 Cu at 2.47 Å, 2 Al at 2.68 Å and 4 La at 3.34 Å"}, "lowest_mixture_of_other_formulas": [{"formula": "La2Cu5Al5", "space_group": "Pmmm", "share_of_atoms": 0.727, "formation_energy_eV_per_atom": -0.451, "structure_is_from": "Alexandria"}, {"formula": "La3Cu2Al7", "space_group": "R-3m", "share_of_atoms": 0.182, "formation_energy_eV_per_atom": -0.514, "structure_is_by_analogy": true}, {"formula": "LaCu2Al3", "space_group": "P6/mmm", "share_of_atoms": 0.091, "formation_energy_eV_per_atom": -0.484, "structure_is_by_analogy": true}], "energy_above_that_mixture_meV_per_atom": 79}, "structure": {"cell": {"a": 5.362, "b": 9.707, "c": 15.712}, "sites": [["La", "8i", 0, 0, 0.368], ["Cu", "16m", 0, 0.1644, 0.129], ["Al", "4a", 0, 0, 0], ["Al", "8e", 0.25, 0.25, 0], ["Al", "8f", 0.25, 0.25, 0.25]], "relaxed_in": "r²SCAN", "before_relaxation": {"source": "a calculated one from the Alexandria database", "space_group": "Fmmm", "cell": {"a": 5.623, "b": 9.71, "c": 15.075}, "sites": [["La", "8i", 0, 0, 0.3661], ["Cu", "16m", 0, 0.1431, 0.1346], ["Al", "4a", 0, 0, 0], ["Al", "8e", 0.25, 0.25, 0], ["Al", "8f", 0.25, 0.25, 0.25]]}}, "notes_on_the_results": {"notes": ["No lower state came from starting with parallel or opposed spins."]}, "run_times": {"relaxation_and_ground_state": ["The learned potential PET-MAD, first guess at the structure, which DFT may not use (11 atoms): 14 s on 4 vCPUs (Intel Xeon).", "r²SCAN single point, 6 runs (11 atoms): from 10 s (192 k-points, light settings) to 21 s (192 k-points, spin-polarised, light settings) on 4 vCPUs (AMD EPYC), summing to 89 s.", "r²SCAN single point, 5 runs: from 11 s (11 atoms, 500 k-points) to 49 s (22 atoms, 96 k-points, spin-polarised, light settings) on 16 vCPUs, summing to 1.9 min.", "r²SCAN relaxation, 2 runs (11 atoms): 13 s (192 k-points, 8 steps) and 13 s (500 k-points, 4 steps) on 16 vCPUs (AMD EPYC).", "r²SCAN single point with band energies (11 atoms, 240 k-points, bands at 200 k-points): 9 s on 16 vCPUs (AMD EPYC).", "Together these used 47 vCPU-minutes."]}}